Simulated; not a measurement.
{"material": "amorphous SiO₂/largely crystalline HfO₂ with an oxide layer of 50% Ag and 50% Sn", "family": "dipole layers between amorphous silica and largely crystalline hafnia", "design": {"dopant": "Ag", "codopant": "Sn", "share": 50}, "added_cations_1e14_per_cm2": {"Ag": 3.63, "Sn": 3.63}, "method": "Learned potentials made this structure. NEP89 quenched the two films, and PET-MAD relaxed them, and then, with every mass set to 25 u, melted the middle of the stack at 5000 K, held it at 3200 K for 4.5 ps, cooled it to 1400 K in 9 ps and then to 100 K, and relaxed it. r²SCAN at 500 eV (PAW, Γ point, dipole correction) then relaxed it for up to 12 steps, towards 0.12 eV/Å. Atoms tagged 0 stayed where the potentials put them, and those tagged 2 moved as one body. The undoped stacks' and crystalline oxides' values were calculated beforehand in the DFT code, with the same PAW files. A threshold shift is the vacuum step of a blank, which is the same stack with a layer of HfO₂, less this stack's.", "check_against_measurements": "This method missed its check: for six elements, differences between mean shifts were 0.32 V off, where 0.25 was allowed and predicting no change gives 0.44. That supports a large change's direction, and not its size. The other quantities are unchecked. No measured shift was compared for Ag. No measured shift was compared for Sn.", "limits": "There is no silicon channel, gate metal or fixed charge, and the layer was put at the interface by hand. The potentials have no explicit long-range electrostatics. PET-MAD's energies favour large dipoles more than r²SCAN's do, so it probably exaggerates differences between layers. The slab's free faces can set its gap. The melt's height is fixed by an assumed volume for each oxide, which the added thickness mostly repeats.", "note": "This is one small glass. Its step scatters from glass to glass by 0.6 to 1.2 V, depending on the layer, so only the mean of many is a prediction. A state's shares are as the DFT code divides it among the atoms, and another division would give other shares.", "zero_of_the_shifts": "The blank only adds HfO₂ to HfO₂, which should shift nothing, yet its vacuum step lies 0.26 ± 0.05 V from that of the stack with no layer, for an unknown cause. So the zero of these shifts is unsure by about that much, and those from the blank were mostly more negative than the measured ones.", "threshold_shift_of_all_cells_V": {"mean": -0.548, "standard_error": 0.089, "cells": 108, "mean_from_the_stack_with_no_layer": -0.274}, "r2SCAN": {"vacuum_step_hafnia_less_silica_eV": -1.329, "slab_gap_eV": 0.315, "highest_filled_state_shares": {"O": 0.5, "Si": 0.0, "Hf": 0.02, "Sn": 0.04, "Ag": 0.43}, "lowest_empty_state_shares": {"O": 0.6, "Si": 0.0, "Hf": 0.04, "Sn": 0.0, "Ag": 0.36}, "threshold_shift_V": -0.67, "largest_force_left_eV_per_angstrom": 0.632, "dopants": {"Ag": {"effective_coordination_number": 3.28, "oxygen_bond_angstrom": 2.298, "share_of_its_oxygens_on_Si": 0.46, "share_of_its_oxygens_on_Hf": 0.54}, "Sn": {"effective_coordination_number": 4.3, "oxygen_bond_angstrom": 2.026, "share_of_its_oxygens_on_Si": 0.38, "share_of_its_oxygens_on_Hf": 0.46}}, "Si_O_Si_bridges": 45, "oxygens_on_one_Si": 7, "O_O_bonds": 0}, "HSE06_on_that_structure": {"vacuum_step_hafnia_less_silica_eV": -1.564, "slab_gap_eV": 0.805}, "structure_from_the_learned_potentials": {"cell_angstrom": [10.5, 10.5, 29.0], "elements": "O O O O Si O O Si O O O Si O O Si O O Si O O O O O O O O O O Si O Si O Si O O Si O Si O O O O Si O Si O O Si O O Si Si Si O O Si O O O O O Si Si O Si Si O Si Si Si O O O O O O O O O O O Hf Hf O Hf Hf O O O O O O O O O O O O O Hf O Hf O Hf O O O Hf O O O O Hf O O O O O Hf O Hf O Hf Hf Hf Hf Hf Hf Hf Hf O O O Hf Hf O O Hf O O O Hf O Hf O O Sn O Sn O Ag Sn Sn O O Ag Ag Ag O O O O", "tags": "101111010100111100110011010010011000100010010101010101110000000101001001112111112221212111222121222222121211122211112212112111112122122222221112111111111111111111", "positions_angstrom": [[1.175, 2.111, 9.765], [8.316, 8.392, 5.499], [2.256, 4.29, 10.809], [2.81, 1.985, 11.878], [1.636, 2.836, 11.131], [9.852, 5.663, 12.135], [6.318, 6.711, 5.32], [4.429, 2.237, 11.633], [1.421, 1.264, 5.574], [6.436, 10.495, 10.429], [6.534, 1.057, 5.999], [5.37, 5.598, 6.012], [3.846, 10.0, 10.164], [4.322, 5.274, 9.738], [6.905, 8.734, 11.215], [0.362, 3.094, 12.087], [9.181, 1.003, 5.64], [1.27, 0.757, 8.871], [2.133, 7.52, 14.838], [7.202, 3.602, 15.365], [0.269, 9.429, 5.775], [5.67, 9.144, 5.807], [10.39, 8.146, 11.419], [3.47, 7.584, 8.967], [2.613, 5.385, 7.615], [7.794, 7.368, 11.776], [7.86, 4.992, 8.177], [8.038, 2.604, 7.357], [3.703, 4.94, 11.2], [3.978, 0.631, 5.775], [2.709, 4.539, 6.231], [9.292, 6.377, 9.796], [3.868, 8.382, 10.337], [3.137, 3.019, 6.528], [5.168, 0.045, 8.072], [8.206, 8.943, 8.399], [1.057, 10.021, 9.905], [0.126, 0.5, 6.158], [1.202, 4.577, 5.639], [2.591, 0.856, 7.944], [6.525, 0.393, 15.303], [9.595, 8.329, 7.821], [6.825, 8.054, 6.082], [3.549, 6.112, 12.245], [2.78, 1.459, 6.443], [4.755, 1.918, 10.054], [8.992, 4.563, 5.837], [9.284, 6.976, 11.305], [10.44, 6.802, 5.846], [5.412, 8.064, 10.782], [10.389, 5.257, 6.319], [1.183, 9.104, 11.29], [3.793, 6.082, 8.456], [1.318, 9.971, 12.642], [9.134, 3.834, 10.289], [8.717, 3.658, 14.709], [3.939, 5.173, 5.343], [8.042, 10.459, 7.834], [7.034, 8.044, 7.711], [0.086, 0.824, 7.77], [4.993, 6.322, 7.413], [9.786, 8.22, 6.205], [7.77, 4.099, 6.827], [8.091, 8.883, 9.978], [9.235, 4.966, 9.046], [5.094, 0.372, 9.643], [6.305, 4.276, 6.168], [5.329, 0.082, 6.45], [9.588, 4.089, 11.932], [7.97, 1.132, 6.722], [10.423, 5.112, 7.954], [2.513, 8.181, 11.204], [4.848, 1.535, 17.966], [9.526, 5.005, 15.14], [5.759, 7.015, 23.625], [9.873, 6.837, 20.073], [7.417, 1.714, 17.772], [9.985, 3.496, 20.083], [4.621, 0.021, 20.032], [2.607, 5.352, 17.304], [8.522, 1.764, 21.863], [1.802, 8.761, 23.252], [4.388, 0.012, 22.152], [4.679, 3.818, 11.856], [9.635, 3.514, 22.152], [3.574, 3.599, 18.095], [5.8, 5.258, 21.669], [1.987, 6.697, 19.682], [7.125, 10.394, 19.541], [7.113, 7.073, 19.302], [8.201, 7.01, 23.678], [2.949, 0.012, 23.676], [3.273, 5.262, 21.864], [9.49, 9.009, 17.878], [0.508, 7.014, 23.624], [4.722, 8.74, 18.046], [5.759, 3.511, 23.627], [0.551, 8.76, 21.667], [2.949, 3.511, 23.68], [1.801, 5.261, 23.252], [8.2, 0.011, 23.676], [7.054, 8.76, 23.253], [4.627, 7.042, 20.07], [1.802, 1.759, 23.252], [2.331, 1.856, 17.695], [0.55, 5.262, 21.666], [3.737, 0.36, 14.814], [0.412, 8.207, 19.0], [4.612, 3.36, 19.916], [3.272, 1.763, 21.863], [8.524, 8.761, 21.863], [8.521, 5.263, 21.862], [0.558, 5.184, 19.407], [9.503, 2.354, 15.234], [4.618, 3.314, 16.216], [0.302, 6.627, 17.71], [8.2, 3.513, 23.679], [5.8, 1.754, 21.67], [3.405, 6.996, 18.362], [0.549, 1.753, 21.668], [0.739, 2.004, 16.152], [1.583, 3.677, 15.332], [7.052, 1.76, 23.254], [5.997, 8.686, 19.583], [3.338, 10.485, 18.409], [0.756, 5.363, 16.16], [0.881, 1.915, 19.54], [6.159, 5.381, 19.627], [4.387, 3.513, 22.156], [6.083, 1.794, 19.549], [2.949, 7.011, 23.677], [5.8, 8.759, 21.669], [9.834, 0.236, 20.05], [9.638, 0.012, 22.151], [7.052, 5.261, 23.254], [3.272, 8.762, 21.862], [0.509, 3.514, 23.622], [4.387, 7.014, 22.153], [5.76, 0.013, 23.625], [0.508, 0.012, 23.624], [1.994, 0.271, 19.759], [8.799, 0.216, 18.399], [7.087, 3.619, 19.523], [9.638, 7.012, 22.15], [6.827, 9.437, 12.691], [2.218, 8.731, 18.033], [3.898, 6.806, 14.073], [10.253, 1.502, 17.873], [5.426, 10.281, 13.777], [4.115, 8.724, 13.542], [5.439, 5.103, 15.174], [6.146, 2.035, 16.255], [2.243, 9.552, 14.358], [0.198, 4.078, 17.543], [1.107, 0.199, 15.5], [7.858, 1.716, 10.327], [8.612, 3.803, 18.02], [3.219, 2.515, 14.452], [2.024, 3.68, 19.512], [8.526, 3.6, 13.044], [4.882, 5.359, 18.136], [5.291, 1.459, 12.702]]}, "structure_after_r2SCAN": {"cell_angstrom": [10.5, 10.5, 29.0], "elements": "O O O O Si O O Si O O O Si O O Si O O Si O O O O O O O O O O Si O Si O Si O O Si O Si O O O O Si O Si O O Si O O Si Si Si O O Si O O O O O Si Si O Si Si O Si Si Si O O O O O O O O O O O Hf Hf O Hf Hf O O O O O O O O O O O O O Hf O Hf O Hf O O O Hf O O O O Hf O O O O O Hf O Hf O Hf Hf Hf Hf Hf Hf Hf Hf O O O Hf Hf O O Hf O O O Hf O Hf O O Sn O Sn O Ag Sn Sn O O Ag Ag Ag O O O O", "tags": "101111010100111100110011010010011000100010010101010101110000000101001001112111112221212111222121222222121211122211112212112111112122122222221112111111111111111111", "positions_angstrom": [[1.122, 2.154, 9.707], [8.316, 8.392, 5.499], [2.228, 4.299, 10.821], [2.708, 1.937, 11.812], [1.574, 2.848, 11.084], [9.972, 5.706, 12.013], [6.318, 6.711, 5.32], [4.324, 2.164, 11.605], [1.421, 1.264, 5.574], [6.415, 10.457, 10.483], [6.534, 1.057, 5.999], [5.37, 5.598, 6.012], [3.841, 9.966, 10.162], [4.333, 5.206, 9.695], [6.905, 8.708, 11.218], [0.306, 3.101, 12.056], [9.181, 1.003, 5.64], [1.27, 0.757, 8.871], [2.292, 7.369, 14.689], [7.678, 4.067, 15.574], [0.269, 9.429, 5.775], [5.67, 9.144, 5.807], [10.356, 8.213, 11.392], [3.479, 7.564, 8.992], [2.613, 5.385, 7.615], [7.793, 7.323, 11.752], [7.86, 4.992, 8.177], [8.038, 2.604, 7.357], [3.714, 4.887, 11.149], [3.978, 0.631, 5.775], [2.709, 4.539, 6.231], [9.271, 6.402, 9.75], [3.862, 8.357, 10.358], [3.137, 3.019, 6.528], [5.168, 0.045, 8.072], [8.206, 8.943, 8.399], [1.083, 10.071, 9.964], [0.126, 0.5, 6.158], [1.202, 4.577, 5.639], [2.591, 0.856, 7.944], [6.855, 0.658, 14.966], [9.595, 8.329, 7.821], [6.825, 8.054, 6.082], [3.634, 6.114, 12.145], [2.78, 1.459, 6.443], [4.757, 1.863, 10.067], [8.992, 4.563, 5.837], [9.295, 7.011, 11.248], [10.44, 6.802, 5.846], [5.404, 8.031, 10.818], [10.389, 5.257, 6.319], [1.194, 9.108, 11.318], [3.793, 6.082, 8.456], [1.362, 9.893, 12.722], [9.12, 3.833, 10.257], [9.003, 4.006, 14.567], [3.939, 5.173, 5.343], [8.042, 10.459, 7.834], [7.034, 8.044, 7.711], [0.086, 0.824, 7.77], [4.993, 6.322, 7.413], [9.786, 8.22, 6.205], [7.77, 4.099, 6.827], [8.088, 8.883, 9.982], [9.235, 4.966, 9.046], [5.096, 0.321, 9.647], [6.305, 4.276, 6.168], [5.329, 0.082, 6.45], [9.592, 4.158, 11.843], [7.97, 1.132, 6.722], [10.423, 5.112, 7.954], [2.491, 8.15, 11.196], [5.27, 1.716, 17.432], [9.897, 5.329, 14.798], [6.196, 7.114, 23.061], [10.412, 7.058, 19.532], [7.865, 1.794, 17.338], [10.386, 3.709, 19.447], [5.05, 0.14, 19.392], [2.863, 5.413, 17.122], [8.959, 1.863, 21.299], [2.239, 8.86, 22.688], [4.825, 0.111, 21.588], [4.621, 3.732, 11.847], [10.073, 3.613, 21.588], [3.958, 3.687, 17.644], [6.237, 5.358, 21.105], [2.49, 7.046, 19.233], [7.612, 10.431, 19.018], [7.554, 7.163, 18.725], [8.638, 7.109, 23.114], [3.386, 0.111, 23.112], [3.71, 5.361, 21.3], [10.192, 9.185, 17.308], [0.946, 7.113, 23.06], [5.204, 8.807, 17.473], [6.196, 3.61, 23.063], [0.988, 8.859, 21.103], [3.387, 3.61, 23.116], [2.238, 5.36, 22.688], [8.638, 0.11, 23.112], [7.491, 8.86, 22.689], [5.09, 7.13, 19.5], [2.239, 1.859, 22.688], [2.732, 2.004, 17.251], [0.987, 5.361, 21.101], [3.983, 0.017, 15.326], [1.021, 8.615, 18.72], [5.102, 3.511, 19.375], [3.71, 1.862, 21.299], [8.961, 8.86, 21.299], [8.958, 5.362, 21.298], [1.168, 5.466, 18.858], [9.748, 2.63, 14.944], [4.948, 3.49, 15.692], [0.755, 6.768, 17.267], [8.637, 3.612, 23.115], [6.237, 1.853, 21.106], [3.849, 7.135, 17.817], [0.986, 1.852, 21.104], [1.012, 2.317, 15.783], [1.986, 3.9, 15.008], [7.489, 1.859, 22.69], [6.443, 8.778, 19.049], [3.84, 10.512, 17.542], [1.171, 5.743, 15.646], [1.438, 1.88, 19.034], [6.552, 5.528, 19.078], [4.824, 3.612, 21.592], [6.496, 1.771, 19.022], [3.387, 7.11, 23.113], [6.238, 8.859, 21.105], [10.335, 0.153, 19.504], [10.075, 0.112, 21.586], [7.49, 5.361, 22.69], [3.71, 8.861, 21.298], [0.946, 3.613, 23.057], [4.825, 7.113, 21.589], [6.197, 0.112, 23.061], [0.946, 0.111, 23.06], [2.328, 0.047, 18.902], [9.264, 0.254, 17.865], [7.504, 3.73, 18.904], [10.075, 7.112, 21.586], [6.856, 9.361, 12.729], [2.684, 8.744, 17.217], [4.216, 6.9, 13.843], [10.614, 1.708, 17.519], [5.53, 10.247, 13.841], [4.091, 8.884, 13.372], [5.913, 5.595, 15.225], [6.566, 2.331, 15.884], [2.343, 9.501, 14.414], [0.515, 4.19, 17.05], [1.333, 0.448, 15.248], [7.9, 1.632, 10.17], [9.187, 3.877, 17.835], [3.495, 2.385, 14.329], [2.445, 3.707, 19.123], [8.491, 3.842, 12.993], [5.307, 5.483, 17.544], [5.033, 1.361, 12.788]]}, "run_times": ["melt and quench of 2 cells with the learned potential PET-MAD, 64 runs (162 atoms): 2,588 to 4,811 s each on 4 vCPUs (AMD EPYC, Intel Xeon).", "r²SCAN relaxation, 127 runs (162 atoms): 123 to 1,212 s each on 16 vCPUs (AMD EPYC, Intel Xeon).", "HSE06 single point, 3 runs (162 atoms): 427 to 565 s each on 16 vCPUs (AMD EPYC)."]}